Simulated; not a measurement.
{"formula": "Li2SO4·H2O", "space_group": "P2_1", "property": "the band gap in LAK, TASK, mTASK or HLE17, semilocal stand-ins for a hybrid", "method": {"name": "a meta-GGA made for gaps, starting from the crystal as relaxed in r²SCAN", "program": "VASP 6.6.1", "settings": {"functional": "HLE17"}, "run_in": "HLE17", "in_general": "Each meta-GGA is self-consistent on the ground state's structure and magnetic order, without spin–orbit coupling. In our tests against measured gaps, mean errors for s–p semiconductors and wide-gap insulators were: TASK +0.1 and −0.5 eV, mTASK +0.4 and +0.5, LAK −0.2 and −2.4, HLE17 −0.3 and −1.7, and r²SCAN −0.6 and −2.5. All were low for oxides with empty d shells, and TASK averaged −0.7 in oxides and fluorides. VASP gives the levels, and our own scripts find the band edges. Any check in GPAW calls Libxc through a wrapper of our own for LAK and HLE17, and makes some of its PAW files afresh.", "caveats": ["HLE17's authors scaled its exchange and correlation empirically, partly to match semiconductors' measured band gaps, and this crystal may have been among those used."]}, "values": {"band_gap_in_HLE17_in_eV": 7.45, "excess_of_the_least_direct_gap_over_the_band_gap_in_HLE17_in_eV": 0}, "structure": {"cell": {"a": 5.457, "b": 4.82, "c": 8.134, "beta": 107.05}, "sites": [["Li", "2a", 0.0593, 0, 0.3953], ["Li", "2a", 0.1959, 0.5099, 0.0068], ["H", "2a", 0.4719, 0.8927, 0.3149], ["H", "2a", 0.4931, 0.6348, 0.5485], ["S", "2a", 0.209, 0.0122, 0.7919], ["O", "2a", 0.0645, 0.124, 0.621], ["O", "2a", 0.1028, 0.1331, 0.9244], ["O", "2a", 0.1764, 0.7065, 0.79], ["O", "2a", 0.4138, 0.9645, 0.4088], ["O", "2a", 0.4811, 0.0869, 0.8287]], "relaxed_in": "r²SCAN", "starting_structure": "a measured one from the Crystallography Open Database"}, "notes_on_the_results": {"notes": ["Band gap in HLE17, by VASP, on the structure that r²SCAN gave: 7.45 eV, direct, at Γ.", "Band gap in r²SCAN itself, by our DFT code in the ground state: 6.48 eV, direct, at Γ."]}, "run_times": {"this_calculation": ["VASP, HLE17 ground state and band-edge search (20 atoms, 48 k-points): 3.6 min on 16 vCPUs (Intel Xeon)."]}}